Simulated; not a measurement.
{"formula": "In7GaP8", "space_group": "F-43m", "property": "point defect", "of": {"defect": "Mn on Ga's site"}, "method": {"name": "r²SCAN+rVV10 supercell at one k-point, searched from several starting structures in PBEsol, corrected for its size, and set against HSE06's band edges", "program": "VASP 6.6.1, with our DFT code for the band edges and the permittivity, and pydefect 0.10.1 for the correction", "known_error": "Twenty-nine levels of Ti to Cu, nearly all in tetrahedral semiconductors, were 0.2 eV from measured ones on average, but both in gaps of over 3.5 eV were 0.8 too high; formation energies were 0.5 eV off for Schottky and Frenkel pairs, nearly all in halides, and a like calculation of neutral oxygen vacancies was 0.8 eV off."}, "notes": ["Charges from +4 to −4 were calculated, in a supercell of 64 atoms whose images lie 11.7 Å apart. There, at one mean-value k-point, away from Γ, VASP relaxed 45 defect structures with PBEsol, and then, with r²SCAN+rVV10, the best at each charge that the defect held. A relaxation stops, often at its first step in the second functional, once it is predicted to gain under 4 meV more in the first or 8 meV in the second, and that gain is counted. One that runs out of steps may have up to 50 meV left. The size correction (after Kumagai and Oba) uses a static permittivity of 12.5.", "Where Mn has a partly filled d or f shell, its levels are less sure, since r²SCAN misplaces such a shell.", "Only the nearest neighbours are listed, so longer bonds may be left out."], "caution": "Some of these results are doubtful; see the notes after them.", "structure": {"cell": {"a": 11.661}, "sites": [["In", "4a", 0, 0, 0], ["In", "24g", 0.0004, 0.25, 0.25], ["Ga", "4b", 0.5, 0.5, 0.5], ["P", "16e", 0.3804, 0.3804, 0.3804], ["P", "16e", 0.875, 0.875, 0.875]], "relaxed_in": "r²SCAN+rVV10", "starting_structure": "an ordered model of a disordered alloy, made by putting other elements into a structure from the Materials Project or the Crystallography Open Database and relaxing it with the learned potential PET-OMat"}, "values": {"host_band_gap_eV": 1.41, "stable_charges": [0, -1], "transition_levels": [{"charges": "0/-1", "above_valence_band_eV": 0.18, "below_conduction_band_eV": 1.22}], "formation_energy_with_fermi_level_at_valence_band_top_eV": {"0": 1.19, "-1": 1.37}, "formation_energy_with_fermi_level_in_mid_gap_eV": 0.67, "growth_for_these_energies": {"favours_the_defect": "most", "chemical_potentials_from_elements_at_0_K_eV": {"Mn": -0.57, "Ga": -0.41}, "in_equilibrium_with": ["the phases into which the crystal would decompose, in its place", "solid InP from the Materials Project", "solid MnP from the Materials Project"]}, "unpaired_electrons": {"0": 4, "-1": 5}}, "ground_state": {"method": "r²SCAN+rVV10", "program": "our DFT code", "energy_above_hull_meV_per_atom": 14, "magnetic_order": "none"}, "notes_on_the_results": {"notes": ["Aligned by the mean electrostatic potential, HSE06's valence-band top lies 0.23 eV below r²SCAN+rVV10's, and its conduction-band bottom 0.16 eV above r²SCAN+rVV10's, whose gap is 1.02 eV with the supercell's settings. Unless it is said below, a deep level stays put while those edges move, so its depth changes by that edge's shift.", "At a charge of 0 the hole has a wide orbital made of the band's own states, so that hole's energy is counted from the valence-band top, and moves with it from r²SCAN to HSE06.", "At a charge of 0, with four unpaired electrons and 89% of the atoms' spin on one Mn, it has 4 P at 2.44 Å, where Ga had 4 P at 2.41 Å. At a charge of −1, with five unpaired electrons and 94% of the atoms' spin on one Mn, it has 4 P at 2.44 Å, where Ga had 4 P at 2.41 Å.", "These energies put the crystal 14 meV per atom above its competing phases of other formulas, which is within the functional's error, so it is taken as level with them, which narrows the chemical potentials' range or fixes them.", "The following capture's numbers are only for information, and aren't settled, since a carrier has a wide orbital, which so small a cell confines. At a charge of 0 the defect can capture an electron from the conduction-band bottom, which frees 1.22 eV. The atoms then move, by 0.9 amu^½ Å in mass-weighted distance, and give 0.07 eV to phonons, so the emission peaks at 1.16 eV. Of that relaxation, 0.03 eV is the correction for the cell's size, mostly for the ions' polarisation beyond it. The motion and its forces are only those within the cell. They relax too little within the cell for the phonons' energy to be told from noise, but by a classical estimate the band is 0.14 eV wide at half its height at 300 K. As it came, that energy is 32 meV, for a Huang–Rhys factor of 2.1, which is only for information. The two states' parabolas cross 4.9 eV up, which is the classical barrier to capture without light. Any error in HSE06's gap passes into these energies.", "These numbers aren't settled, and are only for information. With the Fermi level at the valence-band top, the formation energy came out at 3.46 eV at a charge of +4 and 10.65 eV at −4.", "With the Fermi level at the valence-band top, the formation energy is 1.81 eV at a charge of +2, 1.21 eV at +1 and 5.24 eV at −2. By these runs those charges are never stable, and in a larger cell the defect may not keep them.", "Elemental Mn is taken as antiferromagnetic, body-centred cubic δ-Mn. That came out below α-Mn, the real form at room temperature, in the collinear magnetic orders that we calculated. With the Fermi level less than 0.03 eV below the conduction-band bottom its energy is below zero, so it would form until it had pushed the Fermi level back.", "The remaining notes are on the crystal's structure and ground state.", "At its size, the gap in r²SCAN+rVV10 is typically 20 to 40% too narrow, by our tests, and can be under half the real one."]}, "run_times": {"this_property": ["Our DFT code, r²SCAN single point, 2 runs (16 atoms): 5 s (3×3×3 k-mesh) and 8 s (5×5×5 k-mesh) on 4 vCPUs (AMD EPYC).", "Our DFT code, r²SCAN single point with band energies, 3 runs (16 atoms): from 6 s (3×3×3 k-mesh, bands at 2 k-points) to 12 s (3×3×3 k-mesh, bands at 22 k-points) on 4 vCPUs (AMD EPYC), summing to 28 s.", "Our DFT code, HSE06 single point (16 atoms, 4×4×4 k-mesh): 46 s on 16 vCPUs (AMD EPYC).", "Our DFT code, r²SCAN DFPT Γ-point phonons, permittivity and Born charges with their ground state (16 atoms, 4×4×4 k-mesh, 6×6×6 k-mesh for the density and further k-points of its own for the field's response): 83 s on 16 vCPUs (AMD EPYC).", "pydefect, finite-size charge corrections, 49 runs: 2 to 4 s each on 4 vCPUs, summing to 2.2 min.", "Its runs, timed or not, include those on the perfect crystal, and any on an element, but not those behind its hull of competing phases."]}}